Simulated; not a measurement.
{"formula": "Mn5Sb4", "space_group": "P-6m2", "property": "relaxed structure and formation energy", "method": {"name": "r²SCAN", "program": "dft", "known_error": "On magnetic metals in our tests, it missed measured formation enthalpies by 0.08 eV per atom and volumes by 2% on average. Its competing phases and elements may have used any of our builds. Put on one zero, their energies agreed within 0.13 meV per atom in nine of ten, but about one magnetic run in fifty ended in another state."}, "notes": ["A learned potential took the relaxation's first steps, and DFT finished it. No distortion of lower symmetry was looked for, except any that an order of spins or orbitals brings, so the crystal may be unstable against one.", "The values with spin–orbit coupling rest on a further run, with no atom moved and the spins started along c. All the others leave it out.", "The hull is built from a list of measured and predicted phases of these elements, in the same method. Most of those were relaxed by a learned potential and then loosely by DFT, which in a few left the potential's cell as it was.", "In our tests the cohesive energies of 22 transition metals missed by 0.4 eV per atom on average, and a compound carries its elements' errors in proportion.", "The states at the Fermi level are averaged over about 0.1 eV.", "A label such as Mn1 counts that element's sites, in the structure's order.", "The relaxed crystal is itself among the listed phases, one from the Materials Project.", "r²SCAN can give a metal moments that are too large, or that the real one lacks, and can choose the wrong order.", "r²SCAN's large moments on Mn made several metals' volumes over 5% too large in our tests."], "caution": "Some of these results are doubtful; see the notes after them.", "structure": {"cell": {"a": 4.369, "c": 11.258}, "sites": [["Mn", "1a", 0, 0, 0], ["Mn", "2h", "1/3", "2/3", 0.1193], ["Mn", "2h", "1/3", "2/3", 0.3734], ["Sb", "1e", "2/3", "1/3", 0], ["Sb", "1f", "2/3", "1/3", 0.5], ["Sb", "2g", 0, 0, 0.2483]], "relaxed_in": "r²SCAN", "before_relaxation": {"source": "a calculated one from the Alexandria database", "space_group": "P-6m2", "cell": {"a": 4.265, "c": 10.94}, "sites": [["Mn", "1a", 0, 0, 0], ["Mn", "2h", "1/3", "2/3", 0.1252], ["Mn", "2h", "1/3", "2/3", 0.3755], ["Sb", "1e", "2/3", "1/3", 0], ["Sb", "1f", "2/3", "1/3", 0.5], ["Sb", "2g", 0, 0, 0.2504]]}}, "values": {"formation_energy_eV_per_atom": -0.111, "energy_above_hull_meV_per_atom": 102, "cohesive_energy_eV_per_atom": 3.04, "band_gap_eV": 0.0, "states_at_fermi_level_per_eV_per_atom": 0.59, "unenhanced_sommerfeld_coefficient_mJ_per_K2_per_mol_of_atoms": 1.39, "density_g_per_cm3": 6.8, "volume_Å3_per_atom": 20.68, "magnetic_order": "ferromagnetic", "kind_of_order_is_decided_in_this_method": false, "net_moment_μB_per_formula_unit": 18.2, "formation_energy_with_spin_orbit_eV_per_atom": -0.109, "band_gap_with_spin_orbit_eV": 0.0, "states_at_fermi_level_with_spin_orbit_per_eV_per_atom": 0.58, "dimensions_of_bonding": 3, "is_polar": false, "nearest_neighbours_Å": {"Mn–Sb": 2.52, "Mn–Mn": 2.69}, "neighbours": {"Mn1": "5 Sb (3 at 2.52 and 2 at 2.79 Å) and 6 Mn at 2.86 Å", "Mn2": "5 Mn (1 at 2.69 and 4 at 2.86 Å) and 6 Sb (3 at 2.86 and 3 at 2.91 Å)", "Mn3": "2 Mn at 2.85 and 2.86 Å and 6 Sb (3 at 2.89 and 3 at 2.90 Å)", "Sb1": "9 Mn (3 at 2.52 and 6 at 2.86 Å)", "Sb2": "6 Mn at 2.90 Å", "Sb3": "7 Mn (1 at 2.79, 3 at 2.89 and 3 at 2.91 Å)"}, "shortest_distances_of_other_pairs_Å": {"Sb–Sb": 3.76}, "lowest_mixture_of_other_formulas": [{"formula": "MnSb", "space_group": "P6_3/mmc", "share_of_atoms": 0.667, "formation_energy_eV_per_atom": -0.235, "structure_is_from": "the Materials Project"}, {"formula": "Mn2Sb", "space_group": "P4/nmm", "share_of_atoms": 0.333, "formation_energy_eV_per_atom": -0.169, "structure_is_from": "the Materials Project"}], "energy_above_that_mixture_meV_per_atom": 102}, "notes_on_the_results": {"notes": ["The formation energy is relative to antiferromagnetic δ-Mn (lower in r²SCAN than its usual form) and rhombohedral Sb.", "Another structure of this formula, one built by analogy with a form of V₅Sb₄, in space group I4/m, lies 30 meV per atom below the crystal. That structure has a formation energy of −0.141 eV per atom and 22.6 Å³ per atom, and is listed with 9 atoms in its primitive cell. On its own mesh of k-points, that structure's gap is zero in r²SCAN (a full calculation may find another magnetic order, and a gap that differs by about 1 eV).", "The magnetic order is undecided, since the lowest states are too close to rank with confidence."]}, "run_times": {"relaxation_and_ground_state": ["The learned potential PET-OMat, first guess at the structure, which DFT may not use (9 atoms): 9 s on 4 vCPUs (AMD EPYC).", "r²SCAN single point, 11 runs (9 atoms, spin-polarised): from 21 s (54 k-points) to 65 s (576 k-points, light settings) on 4 vCPUs (Intel Xeon), summing to 6.3 min.", "r²SCAN single point, 19 runs (spin-polarised): from 8 s (18 atoms, 162 k-points, light settings) to 68 s (36 atoms, 144 k-points, light settings) on 16 vCPUs, summing to 9.2 min.", "r²SCAN relaxation, 6 runs (spin-polarised): from 20 s (9 atoms, 324 k-points, 6 steps) to 85 s (18 atoms, 135 k-points, 6 steps) on 16 vCPUs, summing to 4.6 min.", "r²SCAN single point with band energies (9 atoms, 864 k-points, bands at 120 k-points, spin-polarised): 27 s on 16 vCPUs (Intel Xeon).", "r²SCAN single point with density of states (9 atoms, 147 k-points, 1,176-point k-mesh for the density of states, spin-polarised): 15 s on 16 vCPUs (AMD EPYC).", "r²SCAN+SOC single point with density of states (9 atoms, 147 k-points, 1,176-point k-mesh for the density of states): 26 s on 16 vCPUs (AMD EPYC).", "Together these used 4.4 vCPU-hours."]}}